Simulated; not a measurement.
{"formula": "Cr2NiB2", "space_group": "P4/mbm", "property": "magnetic ground state among collinear orders", "method": {"name": "r²SCAN", "program": "dft", "known_error": "On metals of V to Ni other than oxides and halides in our tests, it told rightly whether a magnet has a net moment or is an antiferromagnet in 82 of 96, made strong magnets' net moments 14% too large on average, and gave moments to 13 of 22 that have no magnetic order. Its competing phases and elements may have used any of our builds. Put on one zero, their energies agreed within 0.13 meV per atom in nine of ten, but about one magnetic run in fifty ended in another state."}, "notes": ["The moments are spins alone, and a site's is that within a sphere whose radius is about 0.4 of its atom's shortest bond.", "r²SCAN puts the magnetic metals Cr, Fe and Co too low in energy beside many of their compounds, so one that has been made can seem unstable, most of all where that element is among its competing phases.", "Plain r²SCAN's moments in the antiferromagnetic metals that we tested were about right where the measured ones are large, but 1 to 2 μB too high where those are about 2 μB or less. Plain r²SCAN also gives moments, small or large, to many metals that have no magnetic order."], "caution": "Some of these results are doubtful; see the notes after them.", "structure": {"cell": {"a": 5.34, "c": 3.149}, "sites": [["Cr", "4g", 0.1745, 0.6745, 0], ["Ni", "2b", 0, 0, 0.5], ["B", "4h", 0.3834, 0.8834, 0.5]], "relaxed_in": "r²SCAN", "starting_structure": "a calculated one from the Alexandria database"}, "values": {"magnetic_order": "antiferromagnetic", "kind_of_order_is_decided_in_this_method": true, "net_moment_μB_per_formula_unit": 0.0, "site_moments_μB": {"Cr": [1.8, -1.8]}, "list_of_orders": [{"order": "the ground state's order (spins opposed in none of the Cr–Cr pairs at 2.64 Å, all at 2.79 Å and all at 3.15 Å)", "energy_meV_per_magnetic_atom": -167}, {"order": "spins opposed in none of the Cr–Cr pairs at 2.64 Å, all at 2.79 Å and none at 3.15 Å", "energy_meV_per_magnetic_atom": -110}, {"order": "spins opposed in none of the Cr–Cr pairs at 2.64 Å, none at 2.79 Å and all at 3.15 Å (1.1 μB on Cr)", "energy_meV_per_magnetic_atom": -13.3}, {"order": "spins opposed in all of the Cr–Cr pairs at 2.64 Å, half at 2.79 Å and all at 3.15 Å (1.2 μB on Cr)", "energy_meV_per_magnetic_atom": -13.2}, {"order": "parallel spins (1.2 μB on Cr)", "energy_meV_per_magnetic_atom": 0}]}, "ground_state": {"method": "r²SCAN", "program": "dft", "energy_above_hull_meV_per_atom": 17}, "notes_on_the_results": {"notes": ["By their coarse meshes of k-points, the list's energies can be several meV off.", "Another structure of this formula, one built by analogy with a form of W₂NiB₂, in space group Immm, lies 10 meV per atom below the crystal.", "Spins are parallel out to 2.64 Å, and opposed in all of the Cr–Cr pairs at 2.79 Å and in all at 3.15 Å.", "This is the lowest state found from 24 collinear starts. The list's distances and energies, per Cr, are from rougher runs with fewer k-points, on one structure close to the final one. With the two compared states relaxed and with the full k-points, this state lies 103 meV per Cr below the state without moments. The list leaves out further states, from −12.1 up."]}}